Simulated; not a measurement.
{"material": "amorphous Ga₀.₆Ge₀.₄O₁.₂₄N₀.₃₁ on GaN", "family": "amorphous insulators on GaN and silicon carbide", "design": {"channel": "GaN", "host": "Ga", "guest": "Ge", "share": 0.4, "nitrogen": 0.2}, "what": "one cell of amorphous Ga₀.₆Ge₀.₄O₁.₂₄N₀.₃₁", "formula": "Ga29Ge19N15O59", "method": "Quenched from the melt with the learned potential PET-MAD, which also gave the vibrations, and relaxed with its cell in r²SCAN (our DFT code). The gap with vibrations is from one snapshot, so its difference from the gap at rest is noisy. A gap is at Γ. It passes over one filled level for every 20 anions, and up to as many empty ones that are spread over fewer than ten atoms. The optical permittivity is from r²SCAN in VASP.", "check_against_measurements": {"summary": "Barriers for holes were compared with 18 photoemission values from three groups, mostly of simple oxides on GaN. A change of insulator within one group's values was 0.63 eV off, against 1.03 eV for predicting no change, but among the metal oxides alone it was hardly better than predicting no change. Barriers for electrons failed the same check (1.6 eV off, no better than no change), and oxynitrides, the interface's own dipole and the other properties are unchecked.", "properties": {"barrier for holes": {"bar": "missed, with an error in a change of 0.63 eV, where 0.5 was allowed and predicting no change gives 1.03", "least_change_taken_as_resolved": "0.65 eV"}}, "failed": {"barrier for electrons": "an error in a change of 1.63 eV, against a bar of 0.50 and 1.60 for predicting no change"}}, "known_limit": "Against 12 measured cases on GaN and SiC, ten of this method's conduction edges were within about 0.8 eV, as often high as low. MgO's was about 3 eV too low, and that of an oxide of Al and Ti 1.5 eV too high. So a change in the barrier for electrons between insulators was no better than predicting none.", "caveats": ["By our own rule, a cell is partly crystallised if its cations' strongest Bragg peak is over half a perfect crystal's. Glassy ones have 0.15 to 0.4 of it, and some lie between.", "The hybrid's gaps of these glasses can miss those of real films by about 2 eV either way. Silica's is 9.9 eV against a measured 8.9 (Afanas'ev and Stesmans, 2000), and MgO's barriers on GaN are 2.3 eV for holes and 0.1 for electrons, against a measured 1.2 and 2.8 (Supardan and colleagues, 2019)."], "quench_ps": 14.7, "partly_crystallised": false, "density_g_cm3": 4.592, "optical_permittivity_zz": 3.455, "gap_ev": {"r2scan": 2.345, "hse06": 3.395, "dielectric_dependent_pbe0": 4.502, "dielectric_dependent_pbe0_with_vibrations": 4.146}, "cations": {"Ga": {"anions_around": 4.276, "median_bond_angstrom": 1.893}, "Ge": {"anions_around": 4.0, "median_bond_angstrom": 1.78}}, "largest_force_left_ev_angstrom": 0.04, "structure_from_learned_potential": {"lattice_angstrom": [[11.752, 0.0, 0.0], [0.0, 11.752, 0.0], [0.0, 0.0, 11.752]], "sites_fractional": [["O", 0.1705, 0.2905, 0.558], ["O", 0.1507, 0.6408, 0.0264], ["N", 0.585, 0.279, 0.6231], ["O", 0.7052, 0.8854, 0.2073], ["Ga", 0.0658, 0.7526, 0.2837], ["O", 0.9255, 0.0003, 0.17], ["O", 0.4884, 0.0703, 0.5457], ["Ga", 0.4217, 0.7572, 0.3809], ["Ga", 0.1271, 0.3052, 0.9881], ["Ge", 0.5373, 0.4197, 0.5804], ["O", 0.3687, 0.5879, 0.9287], ["O", 0.1872, 0.2031, 0.8693], ["O", 0.521, 0.076, 0.2826], ["Ga", 0.6164, 0.5424, 0.3515], ["O", 0.7205, 0.6981, 0.7524], ["Ga", 0.1096, 0.0583, 0.913], ["O", 0.1222, 0.8368, 0.1509], ["Ge", 0.2045, 0.9072, 0.4919], ["O", 0.8252, 0.1882, 0.0461], ["Ga", 0.2151, 0.5551, 0.3948], ["O", 0.2681, 0.2565, 0.0526], ["O", 0.317, 0.0458, 0.1808], ["O", 0.3253, 0.4596, 0.7337], ["Ga", 0.1232, 0.8017, 0.9938], ["O", 0.9114, 0.041, 0.5974], ["N", 0.1336, 0.8258, 0.6104], ["Ga", 0.884, 0.191, 0.8899], ["O", 0.1512, 0.8844, 0.3537], ["O", 0.9087, 0.7762, 0.2586], ["N", 0.3428, 0.9331, 0.7188], ["Ga", 0.8727, 0.3505, 0.0681], ["Ga", 0.7299, 0.5486, 0.82], ["O", 0.3912, 0.4049, 0.5347], ["O", 0.4375, 0.3212, 0.903], ["Ga", 0.4411, 0.4662, 0.8504], ["Ge", 0.254, 0.8033, 0.7237], ["O", 0.944, 0.274, 0.205], ["N", 0.1629, 0.631, 0.2687], ["Ga", 0.1356, 0.1638, 0.4451], ["O", 0.3429, 0.6352, 0.445], ["Ge", 0.3424, 0.2069, 0.8909], ["Ge", 0.5065, 0.1572, 0.6725], ["N", 0.9695, 0.3243, 0.9408], ["O", 0.1043, 0.4113, 0.1467], ["Ge", 0.2876, 0.2013, 0.1908], ["O", 0.2688, 0.4222, 0.3345], ["Ge", 0.6489, 0.8412, 0.0736], ["O", 0.7588, 0.4382, 0.1141], ["Ga", 0.3438, 0.5644, 0.5967], ["O", 0.8383, 0.3053, 0.5346], ["Ga", 0.2343, 0.9137, 0.2187], ["Ga", 0.2508, 0.0676, 0.682], ["O", 0.5155, 0.5624, 0.6226], ["O", 0.3874, 0.0735, 0.9347], ["O", 0.7277, 0.8891, 0.9574], ["N", 0.7223, 0.1351, 0.43], ["Ga", 0.6932, 0.2734, 0.4965], ["Ga", 0.4985, 0.6747, 0.9612], ["O", 0.8071, 0.232, 0.767], ["O", 0.3182, 0.4949, 0.1219], ["O", 0.1766, 0.7343, 0.8354], ["O", 0.074, 0.142, 0.0556], ["O", 0.7387, 0.4516, 0.6988], ["O", 0.0357, 0.406, 0.4008], ["Ga", 0.4536, 0.9197, 0.5891], ["Ge", 0.0735, 0.411, 0.5546], ["O", 0.3841, 0.852, 0.2486], ["N", 0.7873, 0.7508, 0.5231], ["O", 0.5096, 0.4973, 0.2521], ["Ge", 0.4624, 0.9785, 0.1946], ["Ge", 0.8431, 0.9106, 0.2546], ["O", 0.5325, 0.9477, 0.0696], ["Ga", 0.221, 0.5893, 0.8898], ["Ga", 0.6391, 0.7805, 0.4968], ["Ga", 0.5938, 0.0472, 0.416], ["N", 0.5706, 0.5689, 0.8554], ["O", 0.5608, 0.6842, 0.3981], ["O", 0.1879, 0.9341, 0.956], ["N", 0.9891, 0.3976, 0.6838], ["O", 0.5527, 0.8041, 0.6278], ["O", 0.6256, 0.4213, 0.4569], ["O", 0.9404, 0.0409, 0.8986], ["Ga", 0.0714, 0.6739, 0.5722], ["Ge", 0.0751, 0.3304, 0.2761], ["O", 0.348, 0.86, 0.4829], ["Ga", 0.3033, 0.3274, 0.6431], ["Ge", 0.7997, 0.5705, 0.1708], ["O", 0.5589, 0.8971, 0.4324], ["N", 0.169, 0.2077, 0.2899], ["O", 0.494, 0.8036, 0.8619], ["Ge", 0.8424, 0.3461, 0.6755], ["O", 0.3486, 0.693, 0.6906], ["N", 0.3546, 0.1924, 0.7176], ["N", 0.7671, 0.5828, 0.3157], ["O", 0.5558, 0.7256, 0.0929], ["N", 0.8789, 0.5542, 0.8828], ["O", 0.7666, 0.6814, 0.0649], ["O", 0.4111, 0.2766, 0.227], ["O", 0.5568, 0.0501, 0.7627], ["Ga", 0.8662, 0.9015, 0.8957], ["Ga", 0.0098, 0.9477, 0.6666], ["Ga", 0.8563, 0.6859, 0.3971], ["Ge", 0.9001, 0.6524, 0.994], ["N", 0.1656, 0.5411, 0.5523], ["O", 0.1447, 0.4545, 0.8933], ["O", 0.9845, 0.1552, 0.4054], ["O", 0.9626, 0.7893, 0.9672], ["N", 0.2066, 0.0527, 0.528], ["O", 0.0093, 0.6956, 0.4297], ["O", 0.1128, 0.0294, 0.7517], ["Ga", 0.5461, 0.6925, 0.7375], ["Ga", 0.4541, 0.9605, 0.8471], ["O", 0.8515, 0.95, 0.3944], ["O", 0.9466, 0.5825, 0.1226], ["Ga", 0.9952, 0.4518, 0.8361], ["Ge", 0.8662, 0.0859, 0.4636], ["Ge", 0.3842, 0.4247, 0.2391], ["Ge", 0.8362, 0.7358, 0.6658], ["Ge", 0.1805, 0.5492, 0.1456], ["Ge", 0.9444, 0.1387, 0.128], ["O", 0.9549, 0.6484, 0.669], ["O", 0.8947, 0.8605, 0.7428]]}, "structure_after_r2scan": {"lattice_angstrom": [[11.684, -0.155, -0.015], [-0.155, 11.582, 0.193], [-0.015, 0.193, 12.179]], "sites_fractional": [["O", 0.168, 0.2877, 0.5603], ["O", 0.1538, 0.6491, 0.0371], ["N", 0.5894, 0.2818, 0.623], ["O", 0.7016, 0.8738, 0.2009], ["Ga", 0.0652, 0.7558, 0.2934], ["O", 0.9227, 0.9894, 0.1604], ["O", 0.4906, 0.0667, 0.5434], ["Ga", 0.4326, 0.7696, 0.3858], ["Ga", 0.1299, 0.301, 0.9785], ["Ge", 0.5397, 0.423, 0.5789], ["O", 0.3692, 0.5822, 0.9275], ["O", 0.1946, 0.1997, 0.8725], ["O", 0.5289, 0.0858, 0.2859], ["Ga", 0.6187, 0.5433, 0.3493], ["O", 0.7217, 0.6986, 0.7493], ["Ga", 0.1073, 0.053, 0.9071], ["O", 0.1192, 0.8482, 0.1615], ["Ge", 0.2063, 0.906, 0.4931], ["O", 0.8245, 0.1812, 0.0401], ["Ga", 0.2213, 0.5593, 0.3973], ["O", 0.2524, 0.2765, 0.0675], ["O", 0.3178, 0.0556, 0.1838], ["O", 0.3267, 0.4544, 0.728], ["Ga", 0.1113, 0.8059, 0.0163], ["O", 0.9126, 0.0173, 0.5822], ["N", 0.1352, 0.8209, 0.6095], ["Ga", 0.8811, 0.1897, 0.8898], ["O", 0.1532, 0.8878, 0.3588], ["O", 0.908, 0.7754, 0.2675], ["N", 0.3396, 0.9283, 0.716], ["Ga", 0.8772, 0.3451, 0.0662], ["Ga", 0.7288, 0.5472, 0.8189], ["O", 0.3932, 0.4074, 0.5355], ["O", 0.4335, 0.3167, 0.8984], ["Ga", 0.4346, 0.4653, 0.8448], ["Ge", 0.2519, 0.7928, 0.7208], ["O", 0.9441, 0.2583, 0.1985], ["N", 0.1685, 0.642, 0.2759], ["Ga", 0.1374, 0.1662, 0.4473], ["O", 0.3455, 0.6463, 0.4507], ["Ge", 0.3495, 0.1976, 0.8672], ["Ge", 0.5097, 0.1547, 0.6636], ["N", 0.9707, 0.3225, 0.9398], ["O", 0.0895, 0.4229, 0.1699], ["Ge", 0.2789, 0.2123, 0.1946], ["O", 0.2816, 0.4302, 0.342], ["Ge", 0.6394, 0.8541, 0.0698], ["O", 0.7703, 0.4271, 0.1266], ["Ga", 0.3464, 0.5665, 0.5945], ["O", 0.8416, 0.32, 0.5412], ["Ga", 0.2381, 0.9174, 0.2282], ["Ga", 0.249, 0.0623, 0.6765], ["O", 0.5204, 0.5646, 0.6226], ["O", 0.3888, 0.0649, 0.9214], ["O", 0.7245, 0.8925, 0.9564], ["N", 0.7222, 0.1367, 0.4458], ["Ga", 0.6982, 0.2786, 0.5012], ["Ga", 0.5028, 0.6715, 0.9529], ["O", 0.8077, 0.2287, 0.7669], ["O", 0.3134, 0.5093, 0.1317], ["O", 0.173, 0.7242, 0.8268], ["O", 0.0736, 0.1319, 0.0455], ["O", 0.7417, 0.454, 0.7023], ["O", 0.0371, 0.4031, 0.4051], ["Ga", 0.45, 0.9166, 0.596], ["Ge", 0.0709, 0.4078, 0.5556], ["O", 0.3882, 0.8616, 0.2545], ["N", 0.7889, 0.7453, 0.5235], ["O", 0.5191, 0.5005, 0.2453], ["Ge", 0.4649, 0.9933, 0.1989], ["Ge", 0.8374, 0.9062, 0.2499], ["O", 0.5344, 0.967, 0.0776], ["Ga", 0.2188, 0.5965, 0.9071], ["Ga", 0.6415, 0.7791, 0.4968], ["Ga", 0.594, 0.0478, 0.4173], ["N", 0.5691, 0.5674, 0.8506], ["O", 0.5647, 0.6801, 0.4016], ["O", 0.1813, 0.925, 0.9487], ["N", 0.9945, 0.396, 0.6889], ["O", 0.5581, 0.8079, 0.6236], ["O", 0.6258, 0.4244, 0.4584], ["O", 0.9387, 0.0391, 0.8917], ["Ga", 0.0707, 0.6683, 0.5721], ["Ge", 0.0619, 0.3236, 0.2835], ["O", 0.3517, 0.8685, 0.4831], ["Ga", 0.3024, 0.3273, 0.6391], ["Ge", 0.8044, 0.5652, 0.1753], ["O", 0.5633, 0.8922, 0.4212], ["N", 0.1662, 0.2095, 0.2967], ["O", 0.4969, 0.8011, 0.8519], ["Ge", 0.844, 0.3488, 0.6797], ["O", 0.3546, 0.6928, 0.6854], ["N", 0.3564, 0.1883, 0.7082], ["N", 0.7722, 0.5773, 0.3159], ["O", 0.5448, 0.7355, 0.0787], ["N", 0.8763, 0.5505, 0.8861], ["O", 0.7579, 0.6648, 0.0645], ["O", 0.4078, 0.2844, 0.2252], ["O", 0.5566, 0.0459, 0.7533], ["Ga", 0.8626, 0.8971, 0.89], ["Ga", 0.0143, 0.9422, 0.6651], ["Ga", 0.8553, 0.6814, 0.4012], ["Ge", 0.891, 0.6469, 0.9952], ["N", 0.1671, 0.5394, 0.5492], ["O", 0.1446, 0.4581, 0.8974], ["O", 0.9827, 0.165, 0.4125], ["O", 0.9552, 0.7886, 0.9705], ["N", 0.2037, 0.0519, 0.5295], ["O", 0.0091, 0.6933, 0.434], ["O", 0.1114, 0.0309, 0.7492], ["Ga", 0.5482, 0.6921, 0.7329], ["Ga", 0.4522, 0.9543, 0.8366], ["O", 0.8364, 0.9562, 0.3801], ["O", 0.9492, 0.5916, 0.1224], ["Ga", 0.9965, 0.4549, 0.8356], ["Ge", 0.8651, 0.0813, 0.4599], ["Ge", 0.3862, 0.4342, 0.2398], ["Ge", 0.8381, 0.7342, 0.6628], ["Ge", 0.1745, 0.5558, 0.16], ["Ge", 0.9454, 0.1297, 0.1169], ["O", 0.9535, 0.643, 0.6675], ["O", 0.898, 0.8552, 0.7444]]}, "run_times": ["r²SCAN and HSE06 on the channel's crystal in our DFT code (4 atoms): 11 s on 16 vCPUs (Intel Xeon).", "melt, quench and vibrations of the glass with PET-MAD, 6 runs (122 atoms): 2,228 to 2,553 s each on 4 vCPUs (AMD EPYC).", "r²SCAN relaxation of the glass in our DFT code, 6 runs (122 atoms): 348 to 610 s each on 16 vCPUs (Intel Xeon).", "levels of the glass in our DFT code, once with HSE06 and twice with dielectric-dependent PBE0, 6 runs (122 atoms): 679 to 1,600 s each on 16 vCPUs (Intel Xeon).", "melt and quench of the insulator on the channel with PET-MAD, 10 runs (304 atoms): 1,216 to 1,947 s each on 16 vCPUs (AMD EPYC).", "r²SCAN relaxation of the stack in our DFT code, 10 runs (394 atoms): 496 to 2,121 s each on 16 vCPUs (Intel Xeon)."]}